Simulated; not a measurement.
{"step": "cyclo[CCCHCHCHCH]* → cyclo[CCCCHCHCH]* + H*", "face": "Rh(100)", "about": "Part of a network of reactions for the thermal atomic layer deposition of Rh on itself. The slab was cut from the crystal at rev-vdW-DF2's lattice (a = 3.811 Å), and is 7.6 Å thick, with its lowest 60% of atoms held. In rev-vdW-DF2 its surface energy is 14% above that of the lowest face that was tried, (111). In rev-vdW-DF2's tests of this slab with Cl, CO and an adatom, a finer k-mesh than the energies' moved an energy of adsorption by up to 0.01 eV (0.6%), a wider cell (where the site was the same) by 0.007 eV (0.4%), and more held layers by 0.02 eV (1.1%), where the percentages are of those energies' mean size.", "method": "Plane-wave PAW DFT in our DFT code. rev-vdW-DF2 made the structures and vibrations, from starts that learned potentials proposed, and r²SCAN+rVV10, optB88-vdW and RPBE are single points on those structures. optB88-vdW is close kin to rev-vdW-DF2, so their agreement shows little, and RPBE has no dispersion, so it binds large fragments too weakly. A star marks what is adsorbed. Each fragment is alone in its cell on a clean face, where a film that grows is crowded and rough. Energies are electronic, with no zero-point energy unless they say so. The slab is Rh80, with its lowest 48 atoms held, in a cell of 1.16 nm² by 25 Å, with a dipole correction. Its k-mesh is 2×2 shifted for structures and 3×3 for energies, which are extrapolated from a Gaussian smearing of 0.2 eV. Each energy had a search for lower electronic states. rev-vdW-DF2's also tested for a magnet, and the other methods have spin only where it found one. Wavenumbers are with the slab held still, so by the reduced mass the stretch of a bond to one of its atoms is too low, by up to about half where that atom is much the lighter. Reactants and products are each at their lowest found, and apart, from runs that aren't among those timed here. Atoms count as bonded within 1.22 times the sum of their covalent radii plus 0.1 Å, and hollows of different stacking aren't told apart.", "search": "The learned potential PET-MAD began 18 scans and 40 guesses with the bonds half made, and refined the lowest, which it also tried at 24 other places. Another learned potential climbed from 32 copies of the lowest tops. DFT tried 4 of the lowest paths, and a lower one may exist. Moves between sites and conformers are taken to be faster than the step. One calculator jumped between all these structures, which is the likely cause of any warning on its trajectory's energy.", "known_errors": ["Against 15 barriers of small molecules on Ru, Rh, Ir and NiAl, derived from measurements (three are those of functionals that match molecular beams, one of them RPBE), the mean absolute error was 0.41 eV (46% of the mean size) in rev-vdW-DF2, 0.50 (55%) in r²SCAN+rVV10, 0.35 (39%) in optB88-vdW and 0.16 (18%) in RPBE. On average rev-vdW-DF2 put the 7 from the gas 0.56 eV (77%) too low, the 5 splittings on the surface 0.29 eV (31%) too low and the 3 recombinations 0.28 eV (22%) too high. In rev-vdW-DF2, 29 differences between them of over 0.2 eV (0.87 on average) were 58% off, and 86% had the right sign. So rev-vdW-DF2 missed our pass mark (0.2 eV and 25%, with differences under 50% off and 85% right in sign). RPBE met it. Trends between faces are barely tested. No measured case had a halogen, a precursor or a large ligand, or was on Mo or a silicide.", "A random 162 steps were searched again on PET-MAD alone, about three times as hard and from another seed. In rev-vdW-DF2 its top was over 0.1 eV lower (about 14% of a typical barrier) in 24, and that much higher in 11. Only 10 of the lower ones were converged saddles that lead to the products, and those were at most 0.5 eV lower.", "As a test of the program alone, VASP made r²SCAN+rVV10 single points on the same structures for 1099 steps of smaller fragments without spin. Its barriers differed from our DFT code's by a mean 0.004 eV (0.6% of their mean size), and by at most 0.03."], "outcome": "The top is a saddle that was converged on DFT's forces, with a negative curvature along its mode. DFT relaxations from its two sides gave the structures before and after it. Those could stop at 0.05 eV/Å, so either may be a shelf and no true minimum.", "top_above_the_reactants_eV": {"rev-vdW-DF2": 1.61, "r²SCAN+rVV10": 1.66, "optB88-vdW": 1.67, "RPBE": 1.67, "range": "0.06 eV, 4% of their mean size (0.06 eV without RPBE)"}, "reaction_energy_eV": {"rev-vdW-DF2": 1.18, "r²SCAN+rVV10": 1.17, "optB88-vdW": 1.22, "RPBE": 1.23, "range": "0.06 eV, 5% of their mean size (0.05 eV without RPBE)", "signs": "agree"}, "rates": {"about": "By transition-state theory, at kT/h over the highest in free energy of the top and the two sides, with no tunnelling, diffusion or count of equivalent paths. Where two fragments meet, a constant is per site, and is to be multiplied by both coverages. The adsorbate's atoms vibrate harmonically on a rigid slab, with imaginary modes and those under 50 cm⁻¹ raised to that, which understates the entropy of what is loosely bound.", "°C": [200, 300, 400], "forward": {"rev-vdW-DF2_zero_point_change_to_the_top_eV": -0.23, "rev-vdW-DF2_prefactor_over_the_top_at_300_°C_per_s": "1.4e+13", "log10_rate_constant_per_s": {"rev-vdW-DF2": [-1.6, 1.1, 2.9], "r²SCAN+rVV10": [-2.1, 0.6, 2.6], "optB88-vdW": [-2.2, 0.5, 2.5], "RPBE": [-2.3, 0.5, 2.5], "range": [0.7, 0.6, 0.4], "range_without_RPBE": [0.6, 0.6, 0.4]}}, "backward": {"rev-vdW-DF2_zero_point_change_to_the_top_eV": -0.06, "rev-vdW-DF2_prefactor_over_the_top_at_300_°C_per_s": "6.0e+12", "log10_rate_constant_per_s": {"rev-vdW-DF2": [8.8, 9.5, 10.1], "r²SCAN+rVV10": [8.2, 9.0, 9.6], "optB88-vdW": [8.6, 9.4, 9.9], "RPBE": [8.7, 9.4, 10.0], "range": [0.6, 0.5, 0.5], "range_without_RPBE": [0.6, 0.5, 0.5]}}}, "in_rev-vdW-DF2": {"apart": {"cyclo[CCCHCHCHCH]*": "C to 2 Rh (×2); C to 1 Rh (×2)", "cyclo[CCCCHCHCH]*": "C to 2 Rh (×2); C to 1 Rh (×2)", "H*": "H to 2 Rh"}, "along_the_path": {"before": {"eV_against_the_top_on_the_structures_mesh": -1.58, "parting_C9–H10_Å": 1.09, "bonded": "C to 2 Rh (×2); C to 1 Rh (×2)"}, "top": {"eV_against_the_top_on_the_structures_mesh": 0.0, "parting_C9–H10_Å": 1.83, "bonded": "C to 2 Rh (×2); C to 1 Rh (×2); H to 2 Rh"}, "after": {"eV_against_the_top_on_the_structures_mesh": -0.42, "parting_C9–H10_Å": 3.62, "bonded": "C to 2 Rh (×2); C to 1 Rh (×2); H to 2 Rh"}}, "at_the_top": {"bonds_to_the_slab_Å": {"C1–Rh(s)": [2.01, 2.19], "C2–Rh(s)": [2.0, 2.16], "C3–Rh(s)": [2.45], "C9–Rh(s)": [2.02], "H10–Rh(s)": [1.76, 1.89]}, "own_bonds_Å": {"C1–C2": 1.44, "C2–C3": 1.43, "C3–C5": 1.43, "C5–C7": 1.4, "C1–C9": 1.39, "C7–C9": 1.4}, "bader_charge_e": -0.46, "bader_charges_e": {"C1": -0.18, "C2": -0.2, "C3": -0.05, "C5": -0.0, "C7": 0.01, "C9": -0.16}, "work_function_eV": {"clean": 5.37, "with_it": 4.86}, "d_band_centre_of_the_bonded_atoms_when_clean_eV": -1.69, "largest_move_of_a_slab_atom_Å": 0.18, "wavenumbers_cm-1": "282i 74 176 200 247 267 348 419 428 460 567 611 637 697 822 897 912 933 995 1023 1058 1130 1238 1306 1324 1422 1442 3070 3083 3096", "structure_Å": "C1 0.00 0.00 1.43; C2 0.06 -1.43 1.54; C3 -0.79 -2.06 2.49; H4 -0.69 -3.13 2.69; C5 -1.65 -1.27 3.31; H6 -2.26 -1.78 4.06; C7 -1.82 0.09 3.09; H8 -2.62 0.65 3.58; C9 -1.05 0.65 2.06; H10 -1.37 2.29 1.31; Rh(s) -1.53 0.84 0.12; Rh(s) 1.29 0.75 0.09; Rh(s) -1.47 -2.03 0.14; Rh(s) 1.32 -1.99 0.08; Rh(s) -1.42 3.49 0.02"}}, "run_times": ["a search for a fragment's poses with the learned potential PET-MAD (90 atoms): 479 s on 16 vCPUs (AMD EPYC).", "a search for a step's saddles with the learned potential PET-MAD (90 atoms): 1,133 s on 16 vCPUs (AMD EPYC).", "rev-vdW-DF2 search for a saddle and its ends in our DFT code, with the learned potential PET-MAD choosing the steps, 2 runs (90 atoms): 679 to 1,547 s each on 16 vCPUs (Intel Xeon).", "rev-vdW-DF2 relaxation of a slab in our DFT code (80 atoms): 67 s on 16 vCPUs (Intel Xeon).", "rev-vdW-DF2 single point on a slab in our DFT code, with a search for lower electronic states, 3 runs (80 to 90 atoms): 36 to 549 s each on 16 vCPUs (AMD EPYC).", "r²SCAN+rVV10 single point on a slab in our DFT code, with a search for lower electronic states, 2 runs (80 to 90 atoms): 157 to 229 s each on 16 vCPUs (AMD EPYC).", "optB88-vdW single point on a slab in our DFT code, with a search for lower electronic states, 2 runs (80 to 90 atoms): 98 to 129 s each on 16 vCPUs (Intel Xeon).", "RPBE single point on a slab in our DFT code, with a search for lower electronic states, 2 runs (80 to 90 atoms): 56 to 153 s each on 16 vCPUs (AMD EPYC, Intel Xeon).", "searches for saddles and their ends with a learned potential, and not DFT (90 atoms): 24 s on one shared H100.", "rev-vdW-DF2 force constants of an adsorbate by finite differences in our DFT code, 2 runs (90 atoms): 810 to 996 s each on 16 vCPUs (AMD EPYC, Intel Xeon)."]}